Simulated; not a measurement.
{"formula": "LaCu11Al", "space_group": "C2/m", "property": "plasma frequency and Fermi velocity", "method": {"name": "r²SCAN", "program": "The DFT code and BoltzTraP2 26.3.1", "known_error": "In our tests on 28 metals, its plasma frequencies missed the measured ones by 13% in the median and were mostly too high, most of all in the magnets Fe and FeSn, at 1.7 and 2.6 times the measured."}, "notes": ["BoltzTraP2 interpolated the bands from 2529 irreducible k-points. The sums over the Fermi surface are at 300 K, without spin–orbit coupling. The plasma frequency is Drude's, unscreened. All electrons are taken to have one mean free path λ, which isn't calculated. Correlations that make electrons heavier are left out."], "structure": {"cell": {"a": 4.828, "b": 11.835, "c": 6.636, "beta": 110.93}, "sites": [["La", "2a", 0, 0, 0], ["Cu", "2c", 0, 0, 0.5], ["Cu", "4e", 0.25, 0.25, 0], ["Cu", "8j", 0.1146, 0.383, 0.2324], ["Cu", "8j", 0.1715, 0.1799, 0.3549], ["Al", "2d", 0, 0.5, 0.5]], "relaxed_in": "r²SCAN", "starting_structure": "a calculated one from the Alexandria database"}, "values": {"plasma_frequency_eV": 4.27, "rms_fermi_velocity_1e5_m_per_s": 5.35, "resistivity_times_mean_free_path_1e-16_ohm_m2": 15.5, "lowest_plasma_frequency_eV": 3.52, "highest_plasma_frequency_eV": 4.72, "resistivity_times_mean_free_path_along_best_axis_1e-16_ohm_m2": 13.1, "resistivity_times_mean_free_path_along_worst_axis_1e-16_ohm_m2": 20.6}, "ground_state": {"method": "r²SCAN", "program": "dft", "energy_above_hull_meV_per_atom": 40, "magnetic_order": "none"}, "notes_on_the_results": {"notes": ["The plasma frequency is 4.72 eV at 6° from the normal to the ab plane, 4.49 along b and 3.52 at 6° from a, with a root mean square of 4.27. On their own k-mesh, these sums have 0.33 states per eV and atom at the Fermi level.", "The resistivity times λ is 13.1 × 10⁻¹⁶ Ω m² at 6° from the normal to the ab plane, 14.6 along b and 20.6 at 6° from a, with a harmonic mean of 15.5."]}, "run_times": {"this_property": ["r²SCAN single point with band energies, 11 runs (13 atoms, 324 k-points): from 18 s (bands at 138 k-points) to 72 s (bands at 632 k-points) on 16 vCPUs, summing to 6.1 min.", "BoltzTraP2, band interpolation and Boltzmann transport, 4 runs (13 atoms, 5 bands): from 3 s (138 irreducible k-points) to 34 s (2,529 irreducible k-points) on 4 vCPUs (AMD EPYC), summing to 48 s.", "Together these used 1.7 vCPU-hours."]}}